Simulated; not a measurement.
{"formula": "Sr(SCN)2", "space_group": "C2/c", "property": "point defect", "of": {"defect": "Li on Sr's site"}, "method": {"name": "DD-RSH-CAM supercell at one k-point, with the atoms held where r²SCAN left them after a search in PBEsol, and corrected for its size", "program": "VASP 6.6.1, with our DFT code for the band gap and the permittivities, and pydefect 0.10.1 for the correction", "known_error": "Four deep acceptors' levels were 0.4 to 1.2 eV deeper than measured."}, "notes": ["Charges from +1 to −1 were calculated, in a supercell of 56 atoms whose images lie 10.5 Å apart. There, at one mean-value k-point, away from Γ, VASP relaxed eleven defect structures with PBEsol, and then, with r²SCAN, the best at each charge that the defect held. A relaxation stops, often at its first step in the second functional, once it is predicted to gain under 4 meV more in the first or 8 meV in the second, and that gain is counted. One that runs out of steps may have up to 50 meV left. The size correction (after Kumagai and Oba) uses a static permittivity of 5.4 to 6.9 by axis.", "Only the nearest neighbours are listed, so longer bonds may be left out.", "The remaining notes are on the crystal's structure and ground state.", "The gap in r²SCAN is typically 20 to 30% too narrow, by our tests."], "caution": "Some of these results are doubtful; see the notes after them.", "values": {"host_band_gap_eV": 6.52, "stable_charges": [0, -1], "further_charges_may_be_stable": true, "transition_levels": [{"charges": "0/-1", "above_valence_band_eV": 1.47, "below_conduction_band_eV": 5.06}]}, "structure": {"cell": {"a": 10.012, "b": 6.613, "c": 8.127, "beta": 90.42}, "sites": [["Sr", "4e", 0, 0.095, 0.25], ["C", "8f", 0.1182, 0.3594, 0.8957], ["N", "8f", 0.0592, 0.2187, 0.9467], ["S", "8f", 0.2012, 0.4502, 0.3228]], "relaxed_in": "r²SCAN", "starting_structure": "a measured one from the Crystallography Open Database"}, "ground_state": {"method": "r²SCAN", "program": "our DFT code", "energy_above_hull_meV_per_atom": 144, "magnetic_order": "none"}, "notes_on_the_results": {"notes": ["VASP then ran DD-RSH-CAM on three of the defect's structures and on the perfect cell, with the atoms held. Those are the states that were stable in r²SCAN or might become so, and the hybrid hasn't tested any other charge. The valence-band top is the perfect cell's highest level, moved by r²SCAN's step from its k-point to the true top, and the gap of 6.5 eV is DD-RSH-CAM's by our DFT code. DD-RSH-CAM's share of exact exchange falls from 100% at short range to 31% at long range, which is the inverse of the crystal's electronic permittivity, and is half way between at 0.4 Å.", "As the Fermi level rises through the gap, the defect's charge goes from 0 to −1. (0/−1) lies 1.47 eV above the valence-band top and 5.06 eV below the conduction-band bottom. No positive state was found to be stable in the gap (but no starting structure put a second hole into the first one's distortion).", "Counting from the valence-band top, the study from r²SCAN's energies, in HSE06's gap of 5.0 eV, has (0/−1) at 1.32 eV. That puts (0/−1) 3.69 eV below HSE06's conduction-band bottom. That study's energy at a charge of 0 isn't plain r²SCAN's, whose self-interaction tends to spread a carrier. The trapped hole's energy is taken from its orbital, as calculated in the same structure without that carrier.", "At a charge of −1, it has 2 N at 2.04 to 2.09 Å and 2 S at 2.61 to 2.91 Å, where Sr had 4 N at 2.68 Å and 4 S at 3.15 to 3.20 Å (of which 2 N are now 4.11 to 4.18 Å away and 2 S are now 4.10 Å away), and lies 1.5 Å off the site. At a charge of 0, with one unpaired electron and 74% of the atoms' spin on two S and one N, it has 2 N at 2.05 Å and 1 S at 2.57 Å, where Sr had 4 N at 2.68 Å and 4 S at 3.15 to 3.20 Å (of which 2 N are now 3.01 to 4.20 Å away and 3 S are now 3.56 to 3.83 Å away), and lies 1.1 Å off the site, and one S atom has moved 1.0 Å off its site.", "At a charge of 0, DD-RSH-CAM leaves a force of 1.0 eV/Å, net of any in the perfect cell, on an atom, so that state might gain up to some tenths of an eV by relaxing. With self-interaction taken out, the study in r²SCAN traps a hole 1.32 eV from the valence-band top, at a charge of 0. Methods can differ by half an eV or more on such a carrier, even on one structure."]}, "run_times": {"this_property": ["Our DFT code, r²SCAN DFPT permittivity and Born charges with their ground state (14 atoms, 45 k-points, further k-points of its own for the field's response): 9 s on 16 vCPUs (AMD EPYC).", "Our DFT code, RPA@r²SCAN dielectric matrix at one q-point with its ground state (14 atoms, 3 k-points, 1,122 empty bands, 150 eV screening cutoff): 28 s on 16 vCPUs (AMD EPYC).", "Our DFT code, DD-RSH-CAM single point (14 atoms, 24 k-points): 42 s on 16 vCPUs (AMD EPYC).", "Our DFT code, DD-RSH-CAM's screened stand-in single point with band energies (14 atoms, 24 k-points, bands at 8 k-points): 1.9 min on 16 vCPUs (AMD EPYC).", "Our DFT code, r²SCAN single point (14 atoms, 45 k-points): 9 s on 4 vCPUs (AMD EPYC).", "Our DFT code, HSE06 single point with band energies (14 atoms, 24 k-points, bands at 8 k-points): 95 s on 16 vCPUs (AMD EPYC).", "Our DFT code, r²SCAN single point with band energies (14 atoms, 75 k-points, bands at 4 k-points): 10 s on 4 vCPUs (AMD EPYC).", "Our DFT code, r²SCAN DFPT Γ-point phonons, permittivity and Born charges with their ground state (14 atoms, 45 k-points, further k-points of its own for the field's response): 19 s on 16 vCPUs (AMD EPYC).", "pydefect, finite-size charge corrections, 29 runs: 1 to 4 s each on 4 vCPUs, summing to 77 s.", "Its runs, timed or not, include those on the perfect crystal, and the semilocal search for the defect's structures."]}}